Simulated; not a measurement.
{"formula": "WSb3(PO4)6", "space_group": "R3", "property": "band gap and magnetic moments under pressure", "method": {"name": "r²SCAN+U (U = 3 eV on W), from cells of slightly less and more volume with the shape and atoms relaxed, at 0 K", "program": "dft", "known_error": "In our tests of r²SCAN on nine mostly stiff crystals without moments, the gap's dE/d ln V was on average 1.0 eV from the measured one and its dE/dP 7 meV per GPa, though a soft crystal's error per GPa can be many times that, and those tests say nothing of a magnet's slopes."}, "notes": ["The slopes leave out spin–orbit coupling, which can change them.", "The remaining notes are on the crystal's structure and ground state.", "r²SCAN+U can choose the wrong magnetic order, or give one to a crystal that really has none."], "caution": "The crystal's structure or ground state is in some doubt; see the notes after the results.", "structure": {"cell": {"a": 8.549, "c": 22.834}, "sites": [["W", "3a", 0, 0, 0.0006], ["Sb", "3a", 0, 0, 0.2083], ["Sb", "3a", 0, 0, 0.4939], ["Sb", "3a", 0, 0, 0.7075], ["P", "9b", 0.0131, 0.2836, 0.1037], ["P", "9b", 0.039, 0.6699, 0.2661], ["O", "9b", 0.0069, 0.1873, 0.4364], ["O", "9b", 0.0488, 0.8074, 0.5424], ["O", "9b", 0.0506, 0.2092, 0.1604], ["O", "9b", 0.0678, 0.2031, 0.0508], ["O", "9b", 0.0793, 0.5143, 0.4308], ["O", "9b", 0.1717, 0.7123, 0.9233], ["O", "9b", 0.179, 0.7175, 0.6224], ["O", "9b", 0.1827, 0.7501, 0.3124]], "relaxed_in": "r²SCAN+U (U = 3 eV on W)", "starting_structure": "a calculated one from the Alexandria database"}, "values": {"gap_slope_with_pressure_meV_per_GPa": -35.9, "gap_slope_with_log_volume_eV": 1.99, "least_direct_gap_slope_with_log_volume_eV": 7.11, "log_moment_slope_with_log_volume": null, "hydrostatic_bulk_modulus_GPa": 55.4}, "ground_state": {"method": "r²SCAN+U", "program": "dft", "energy_above_hull_meV_per_atom": 45, "band_gap_eV": 0.49, "band_gap_with_spin_orbit_eV": 0.48, "magnetic_order": "ferromagnetic", "kind_of_order_is_decided_in_this_method": false}, "notes_on_the_results": {"notes": ["With 2% less and more volume (steps of 0.02 in ln V), and the shape and atoms relaxed, in the same magnetic order, the pressure changes by +1.10 and −1.12 GPa, which is a bulk modulus of 55.4 GPa. Each 1% of volume changes a by 0.50% and c by 0.01%.", "The r²SCAN+U gap changes by −42 meV when squeezed and by +38 meV when stretched, so dE/d ln V is 1.99 eV and dE/dP is −35.9 meV per GPa.", "The least direct gap changes by −140 meV when squeezed and by +145 meV when stretched, so its dE/d ln V is 7.11 eV and its dE/dP is −128.2 meV per GPa.", "The moments are too weak for a slope, at 0.033 μB per atom. From the squeezed cell to the stretched one, the integral of the spin density's size is 0.033, 0.033 and 0.033 μB per atom.", "The remaining notes are on the crystal's structure and ground state.", "Started from a learned potential's guess instead, DFT relaxes the crystal into another form, with space group P1 and 13.77 Å³ per atom, which is 23 meV per atom lower, and which the energy above the hull doesn't count.", "The magnetic order is undecided, since the lowest states are too close to rank with confidence. The spins lie 8.5 Å or more apart and hardly couple, so they would be paramagnetic at all but the lowest temperatures.", "The gap depends on the order: in r²SCAN+U and on the same k-points, another state, with opposed spins and no net moment, has a gap that is 0.07 eV wider.", "Where a spin is spread over several atoms, as here, the gap in r²SCAN+U was mostly from a tenth to nearly all of HSE06's in our tests."]}, "run_times": {"this_property": ["r²SCAN+U relaxation in a fixed cell, 7 runs (34 atoms, 98 k-points, spin-polarised): from 66 s (4 steps) to 2.6 min (11 steps) on 16 vCPUs (AMD EPYC), summing to 13 min.", "r²SCAN+U single point with band energies, 3 runs (34 atoms, 98 k-points, spin-polarised): from 53 s to 65 s (both of those: bands at 33 k-points) on 16 vCPUs (AMD EPYC), summing to 2.9 min.", "Together these used 4.2 vCPU-hours."]}}